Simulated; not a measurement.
{"material": "amorphous Ge₂₁S₆₅Te₁₄", "family": "selector and phase-change alloys", "design": {"base": "S", "second": "Te", "second_percent": 14, "third": "Ge", "third_percent": 21, "fourth": null, "fourth_percent": 0}, "nominal_atomic_percent": {"Ge": 21.0, "S": 65.0, "Te": 14.0}, "method": "One cell of this glass, which learned potentials quenched from the melt and DFT then relaxed. One cell's values scatter about the glass's. The melts were cooled under a load, which was chosen to bring six trial glasses near their measured densities. So fast a quench leaves more disorder than a real glass has, and the composition may really crystallise or unmix. VASP then calculated the cells in r²SCAN+rVV10 at one k-point, without spin. A cell counts as relaxed if no force is over 0.15 eV/Å. A learned potential proposes how the ions follow a strain or a field, and directions in which it slides are pinned. That can leave one cell's modulus a fifth too high. The moduli are Voigt's averages, an upper bound. Neighbours are counted within 0.4 Å of the sum of their covalent radii but not across four-membered rings, and their means are over the atoms. The mean bond length averages each kind of bond's median. The formation energy is from the elements' crystals and molecules, whose runs had their own cutoff and k-meshes, with no correction. The electrons' responses are plain r²SCAN's. The spectrum is of independent electrons on a finer mesh, with the empty bands raised by HSE06's shift. Tauc's line is fitted where α is 100,000 to 400,000 per cm. The index is at 1550 nm, from that spectrum alone. The index leaves out the defects' absorption, below the Tauc gap or under 0.25 eV in r²SCAN. A nearly gapless cell's index can be a fifth from the others'.", "check_against_measurements": {"summary": "Against measurements on chalcogenide films and glasses, this method's mean error, and its root-mean-square error in a change, were: density 3% low and 4% (32 cases, and 1 with no value); Young's modulus 14% low and 20% (32 cases); index 7% high and 11% (18 cases); dielectric constant κ 4% high and 24% (8 cases, and 2 with no value); Tauc gap 22% low and 29% (27 cases). Over amorphous materials of all sorts, they were 1% high and 2% for 50 bond lengths, and 1% high and 13% for 53 coordination numbers. Between like materials the Tauc gap did no better than predicting no change. There were too few cases to judge dielectric constant κ. No formation energy or thermal conductivity was compared.", "properties": {"density": {"bar": "met", "least_change_taken_as_resolved": "10%"}, "Young's modulus": {"bar": "missed, with an error in a change of 20%, against a bar of 13% and 44% for predicting no change", "least_change_taken_as_resolved": "22%"}, "refractive index": {"bar": "missed, with an error in a change of 11%, against a bar of 3.5% and 22% for predicting no change", "least_change_taken_as_resolved": "13%"}, "mean bond length": {"bar": "missed, with an error in a change of 2.7% among films, against a bar of 2% and 22% for predicting no change", "least_change_taken_as_resolved": "4%"}, "mean coordination number": {"bar": "missed, with an error in a change of 13% (15% among films), against a bar of 10% and 69% for predicting no change", "least_change_taken_as_resolved": "17%"}}, "failed": {"Tauc gap, between like materials": "an error in a change of 29%, against a bar of 9% and 24% for predicting no change"}}, "atoms_in_the_cell": {"Ge": 21, "S": 65, "Te": 14}, "density_g_per_cm3": 3.078, "youngs_modulus_gpa": 14.286, "mean_coordination": 2.46, "mean_bond_length_angstrom": 2.28, "formation_energy_ev_per_atom": -0.129, "static_dielectric_constant": 9.552, "refractive_index": 2.44, "tauc_gap_ev": 1.313, "bulk_modulus_gpa": 10.487, "shear_modulus_gpa": 5.611, "electronic_dielectric_constant": 6.004, "hse06_gap_between_levels_at_gamma_ev": 1.213, "failures": [], "structure_from_the_learned_potential": {"cubic_cell_side_angstrom": 14.28, "positions_angstrom": {"Ge": [[3.624, 5.173, 12.258], [0.709, 3.507, 2.791], [2.863, 2.459, 0.143], [11.9, 5.349, 12.352], [4.893, 8.584, 12.739], [6.155, 9.238, 4.858], [8.314, 2.831, 1.721], [10.697, 12.058, 3.565], [11.023, 0.552, 1.711], [12.541, 3.258, 9.857], [2.69, 4.006, 4.866], [9.384, 4.132, 10.55], [2.695, 6.336, 7.486], [5.597, 4.329, 6.694], [3.701, 1.828, 10.971], [0.67, 5.789, 10.666], [12.032, 11.945, 0.135], [9.43, 9.773, 6.109], [4.823, 11.836, 3.137], [7.312, 2.073, 10.152], [5.558, 0.289, 1.359]], "S": [[7.21, 11.267, 8.288], [12.898, 6.692, 10.808], [7.788, 8.235, 5.947], [9.818, 10.043, 3.887], [7.316, 1.323, 0.441], [13.81, 10.802, 8.92], [7.866, 4.387, 6.529], [5.287, 6.598, 11.808], [5.8, 13.818, 3.461], [10.861, 4.347, 8.877], [3.514, 11.064, 4.806], [10.308, 10.811, 13.457], [12.832, 3.94, 3.215], [4.737, 7.562, 4.302], [4.987, 2.506, 7.914], [10.929, 8.878, 7.382], [2.038, 7.096, 9.519], [1.821, 4.388, 6.871], [6.941, 9.593, 12.72], [12.641, 5.841, 0.098], [13.948, 10.865, 13.879], [13.629, 10.162, 12.014], [5.752, 1.061, 11.395], [2.026, 5.272, 3.148], [12.335, 3.195, 12.094], [4.471, 12.185, 9.663], [13.127, 11.546, 5.463], [1.567, 2.146, 4.344], [1.545, 5.835, 12.719], [12.625, 1.294, 8.836], [1.385, 10.882, 2.619], [8.195, 4.495, 4.552], [9.218, 2.044, 11.333], [6.657, 10.509, 3.119], [13.233, 6.566, 5.148], [8.127, 11.277, 10.152], [4.338, 4.086, 14.042], [3.68, 3.977, 10.381], [12.471, 11.605, 2.287], [9.373, 13.56, 2.595], [4.93, 6.227, 7.672], [5.346, 12.971, 14.174], [11.543, 12.894, 10.962], [2.594, 0.898, 9.245], [3.15, 9.658, 11.864], [2.438, 1.155, 12.673], [9.734, 5.764, 12.058], [11.44, 12.808, 5.523], [2.096, 8.035, 6.201], [7.944, 9.356, 10.937], [12.318, 2.247, 4.275], [7.884, 0.974, 8.29], [0.732, 2.906, 0.657], [7.967, 2.48, 3.89], [11.691, 14.081, 13.989], [6.079, 0.955, 7.214], [10.456, 2.616, 1.147], [3.746, 1.483, 1.903], [0.389, 3.89, 9.572], [4.985, 10.602, 6.2], [12.819, 0.682, 3.069], [7.796, 4.735, 0.607], [7.284, 4.318, 9.84], [4.883, 3.87, 4.631], [8.628, 11.76, 6.905]], "Te": [[8.292, 6.859, 1.656], [3.287, 11.858, 1.013], [11.376, 9.152, 12.025], [1.16, 8.51, 2.355], [11.429, 11.113, 9.107], [13.441, 14.27, 10.696], [11.496, 7.973, 0.408], [13.989, 8.107, 6.803], [5.536, 6.471, 2.3], [0.3, 12.342, 7.187], [2.139, 12.942, 9.992], [4.39, 8.741, 0.998], [3.833, 9.897, 9.551], [12.879, 8.222, 3.396]]}}, "structure_relaxed_by_dft": {"cubic_cell_side_angstrom": 14.278, "positions_angstrom": {"Ge": [[3.595, 5.209, 12.248], [0.729, 3.553, 2.807], [2.859, 2.468, 0.148], [11.913, 5.376, 12.353], [4.795, 8.643, 12.683], [6.211, 9.172, 4.778], [8.325, 2.787, 1.645], [10.701, 12.086, 3.6], [11.049, 0.554, 1.735], [12.538, 3.279, 9.861], [2.739, 4.027, 4.866], [9.376, 4.132, 10.591], [2.807, 6.356, 7.492], [5.652, 4.295, 6.681], [3.662, 1.856, 10.971], [0.651, 5.849, 10.653], [12.066, 11.949, 0.275], [9.465, 9.783, 6.072], [4.83, 11.764, 3.088], [7.298, 2.058, 10.24], [5.56, 0.229, 1.318]], "S": [[7.182, 11.189, 8.29], [12.873, 6.751, 10.817], [7.866, 8.196, 5.881], [9.826, 10.058, 3.84], [7.372, 1.206, 0.418], [13.82, 10.842, 8.936], [7.919, 4.277, 6.493], [5.285, 6.639, 11.854], [5.81, 13.752, 3.43], [10.843, 4.382, 8.906], [3.524, 10.978, 4.753], [10.293, 10.8, 13.691], [12.83, 3.991, 3.171], [4.813, 7.459, 4.267], [4.993, 2.484, 7.901], [10.968, 8.89, 7.359], [2.191, 7.027, 9.568], [1.909, 4.413, 6.888], [6.832, 9.662, 12.722], [12.658, 5.839, 0.115], [13.928, 10.817, 13.932], [13.474, 10.278, 12.044], [5.699, 1.021, 11.404], [2.076, 5.306, 3.147], [12.334, 3.204, 12.101], [4.374, 12.16, 9.422], [13.124, 11.557, 5.502], [1.558, 2.189, 4.368], [1.52, 5.878, 12.722], [12.682, 1.321, 8.831], [1.334, 10.877, 2.578], [8.206, 4.514, 4.512], [9.229, 2.047, 11.395], [6.677, 10.428, 3.007], [13.354, 6.577, 5.283], [8.147, 11.207, 10.149], [4.325, 4.102, 14.027], [3.705, 4.005, 10.382], [12.569, 11.713, 2.425], [9.375, 13.561, 2.571], [5.047, 6.235, 7.641], [5.308, 12.933, 14.121], [11.458, 12.943, 10.93], [2.529, 0.969, 9.242], [3.04, 9.689, 11.806], [2.375, 1.198, 12.663], [9.737, 5.789, 12.075], [11.393, 12.754, 5.616], [2.211, 8.069, 6.219], [7.944, 9.344, 11.017], [12.315, 2.342, 4.28], [7.906, 1.007, 8.353], [0.728, 2.915, 0.681], [7.92, 2.526, 3.816], [11.727, 14.072, 14.013], [6.109, 0.918, 7.291], [10.489, 2.629, 1.15], [3.78, 1.479, 1.895], [0.371, 3.949, 9.555], [5.013, 10.5, 6.124], [12.804, 0.714, 3.156], [7.774, 4.654, 0.491], [7.261, 4.296, 9.891], [4.927, 3.824, 4.617], [8.598, 11.725, 6.931]], "Te": [[8.215, 6.783, 1.516], [3.212, 11.823, 1.01], [11.296, 9.169, 12.176], [1.167, 8.48, 2.284], [11.442, 11.077, 9.082], [13.364, 0.004, 10.74], [11.492, 7.923, 0.528], [14.127, 8.201, 6.84], [5.463, 6.445, 2.192], [0.329, 12.398, 7.192], [2.102, 12.991, 9.931], [4.279, 8.786, 0.951], [3.538, 9.927, 9.434], [12.918, 8.035, 3.375]]}}, "run_times": ["melt and quench on a learned NEP in LAMMPS, and an anneal on PET-MAD-S 1.6, 6 runs (100 atoms): 1,156 to 1,304 s each on 4 vCPUs (AMD EPYC).", "r²SCAN+rVV10 relaxation in VASP, 6 runs (100 atoms): 646 to 2,484 s each on 16 vCPUs (AMD EPYC, Intel Xeon).", "r²SCAN response to a field in VASP, 4 runs (100 atoms): 1,973 to 3,849 s each on 16 vCPUs (AMD EPYC).", "r²SCAN+rVV10 force constants in VASP, 4 runs (100 atoms): 475 to 656 s each on 16 vCPUs (AMD EPYC, Intel Xeon).", "r²SCAN+rVV10 elastic constants in VASP, 6 runs (100 atoms): 938 to 2,103 s each on 16 vCPUs (AMD EPYC).", "HSE06 levels in VASP, 4 runs (100 atoms): 181 to 219 s each on 16 vCPUs (AMD EPYC, Intel Xeon).", "r²SCAN optical spectrum in VASP, 4 runs (100 atoms): 483 to 854 s each on 16 vCPUs (AMD EPYC)."]}